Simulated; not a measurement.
{"material": "amorphous Si₂Y₂O₇ on InP", "family": "amorphous oxides melted in DFT on cubic channels", "design": {"channel": "InP", "host": "Y", "guest": "Si", "share": 0.5, "nitrogen": 0}, "what": "one periodic stack of amorphous Si₂Y₂O₇ and InP(001), with two interfaces", "formula": "In48Y26O103P40Si26", "method": "A stack is periodic, with two abrupt interfaces on InP(001), and has no native oxide, interlayer, hydrogen or fixed charge. Both of the channel's faces end in In. The insulator has just enough extra anions to take the electrons of the faces' cut bonds. The insulator was first melted and quenched between the faces by the learned potential PET-MAD. It was melted again by Langevin dynamics in r²SCAN (420 eV, Γ point, steps of 3 fs, every mass set to 25 u), for 3.6 ps at 4500 K, and cooled over 8.1 ps. The channel was held as the potential had left it, and its outer three planes were freed below 1100 K. Then r²SCAN relaxed it for up to about eight steps at one k-point, with the channel's inner planes held, and lined up the two sides by the potentials at their atoms. The insulator's edges are medians over 6 cells of the glass alone, which PET-MAD quenched and r²SCAN relaxed. They are from PBE0 with 1/ε∞ of exact exchange, in one snapshot of PET-MAD's zero-point and 300 K vibrations. The channel's edges are HSE06's at r²SCAN's lattice, with the valence edge raised as spin–orbit coupling raises r²SCAN's. The code is our DFT code, but for the channel's lattice and spin–orbit shift and the glass's ε∞, which are VASP's.", "check_against_measurements": {"summary": "This method failed its check, on eight pairs whose measured values were already known, all by internal photoemission in one group. The insulator's conduction edge over the channel's valence edge was 0.46 eV off about its mean miss (root mean square), where 0.35 was asked. The same stacks gave about 0.6 without the DFT melt, and one value for every pair would give 0.22. The edge lay 0.4 eV too low on silicon, on average, with ZrO₂'s 0.9 eV too low, and 0.4 eV too high on Ge and GaAs. Barriers for holes weren't scored. The channel's gap, which the barrier for electrons subtracts, is unchecked, as are the density, the permittivity and the bonds.", "properties": {}}, "caveats": ["The channel's faces keep much of the shape that the potential gave them. In trials, about three quarters of silicon's bonds to the insulator outlasted the DFT melt, and a third of Ge's and GaAs's. A silica-rich glass may melt only in part, as half or more of a silica layer's bonds outlasted it too.", "A stack has a gap if r²SCAN gives it over 0.3 eV at its one k-point. The others are averaged in, and the mean is unsound if they are the majority.", "By our own rule, a cell is partly crystallised if its cations' strongest Bragg peak is over half a perfect crystal's. Glassy ones have 0.15 to 0.4 of it, and some lie between.", "The hybrid's gaps of these glasses can miss those of real films by about 2 eV either way. Silica's is 9.9 eV against a measured 8.9 (Afanas'ev and Stesmans, 2000)."], "this_stack": {"electron_barrier_ev": 3.271, "hole_barrier_ev": 2.7, "r2scan_gap_at_one_k_point_ev": 1.462}, "mean_of_all_stacks": {"electron_barrier_ev": 2.939, "hole_barrier_ev": 3.028, "percent_with_a_gap": 100.0}, "partly_crystallised": false, "strongest_bragg_peak_of_the_cations": 0.184, "mean_atom_of_the_channel_faces": {"bonds_to_insulator_anions": 2.375, "bonds_to_insulator_cations": 0.25, "bonds_along_the_face": 0.125, "share_with_under_four_bonds": 0.0}, "largest_force_left_ev_angstrom": 0.185, "without_the_dft_melt": {"electron_barrier_ev": 3.1, "hole_barrier_ev": 2.869}, "share_of_face_bonds_that_outlasted_the_dft_melt": 0.25, "share_of_insulator_bonds_that_outlasted_it": 0.26, "oxygen_oxygen_bonds": 0, "structure_from_learned_potential": {"lattice_angstrom": [[11.81, 0.0, 0.0], [0.0, 11.81, 0.0], [0.0, 0.0, 32.141]], "sites_fractional": [["In", 0.965, 0.9852, 0.4713], ["In", 0.2747, 0.2679, 0.4523], ["In", 0.9745, 0.5376, 0.4726], ["In", 0.2283, 0.7209, 0.4551], ["In", 0.464, 0.9618, 0.4664], ["In", 0.7673, 0.2759, 0.4542], ["In", 0.5404, 0.5586, 0.4734], ["In", 0.7589, 0.7583, 0.4483], ["P", 0.1198, 0.3845, 0.4177], ["P", 0.3914, 0.1188, 0.4139], ["P", 0.1143, 0.8792, 0.4203], ["P", 0.3861, 0.6183, 0.4167], ["P", 0.6206, 0.3929, 0.4184], ["P", 0.8803, 0.1243, 0.4154], ["P", 0.6133, 0.8806, 0.4124], ["P", 0.881, 0.6255, 0.41], ["In", 0.0087, 0.2546, 0.3696], ["In", 0.2497, 0.0023, 0.3703], ["In", 0.0058, 0.757, 0.3671], ["In", 0.2503, 0.495, 0.3699], ["In", 0.5081, 0.2548, 0.3687], ["In", 0.7489, 0.0035, 0.3687], ["In", 0.4967, 0.748, 0.3675], ["In", 0.7485, 0.4981, 0.3671], ["P", 0.125, 0.125, 0.3215], ["P", 0.375, 0.375, 0.3215], ["P", 0.125, 0.625, 0.3215], ["P", 0.375, 0.875, 0.3215], ["P", 0.625, 0.125, 0.3215], ["P", 0.875, 0.375, 0.3215], ["P", 0.625, 0.625, 0.3215], ["P", 0.875, 0.875, 0.3215], ["In", 0.0, 0.0, 0.2756], ["In", 0.25, 0.25, 0.2756], ["In", 0.0, 0.5, 0.2756], ["In", 0.25, 0.75, 0.2756], ["In", 0.5, 0.0, 0.2756], ["In", 0.75, 0.25, 0.2756], ["In", 0.5, 0.5, 0.2756], ["In", 0.75, 0.75, 0.2756], ["P", 0.125, 0.375, 0.2296], ["P", 0.375, 0.125, 0.2296], ["P", 0.125, 0.875, 0.2296], ["P", 0.375, 0.625, 0.2296], ["P", 0.625, 0.375, 0.2296], ["P", 0.875, 0.125, 0.2296], ["P", 0.625, 0.875, 0.2296], ["P", 0.875, 0.625, 0.2296], ["In", 0.0, 0.25, 0.1837], ["In", 0.25, 0.0, 0.1837], ["In", 0.0, 0.75, 0.1837], ["In", 0.25, 0.5, 0.1837], ["In", 0.5, 0.25, 0.1837], ["In", 0.75, 0.0, 0.1837], ["In", 0.5, 0.75, 0.1837], ["In", 0.75, 0.5, 0.1837], ["P", 0.125, 0.125, 0.1378], ["P", 0.375, 0.375, 0.1378], ["P", 0.125, 0.625, 0.1378], ["P", 0.375, 0.875, 0.1378], ["P", 0.625, 0.125, 0.1378], ["P", 0.875, 0.375, 0.1378], ["P", 0.625, 0.625, 0.1378], ["P", 0.875, 0.875, 0.1378], ["In", 0.0006, 0.9994, 0.091], ["In", 0.2665, 0.2322, 0.0938], ["In", 0.0048, 0.4935, 0.0962], ["In", 0.2563, 0.7465, 0.0939], ["In", 0.5039, 0.9994, 0.0895], ["In", 0.7498, 0.2501, 0.0908], ["In", 0.5129, 0.4924, 0.093], ["In", 0.7452, 0.7538, 0.0918], ["P", 0.1332, 0.3626, 0.0564], ["P", 0.3828, 0.1201, 0.0388], ["P", 0.1385, 0.8742, 0.0486], ["P", 0.3913, 0.629, 0.0487], ["P", 0.6485, 0.3927, 0.0453], ["P", 0.8778, 0.1274, 0.044], ["P", 0.6329, 0.88, 0.0405], ["P", 0.89, 0.6297, 0.0536], ["In", 0.0278, 0.2459, 0.0032], ["In", 0.2359, 0.0002, 0.994], ["In", 0.0335, 0.7295, 0.0065], ["In", 0.2662, 0.4859, 0.0167], ["In", 0.513, 0.2727, 0.0049], ["In", 0.786, 0.98, 0.9941], ["In", 0.4869, 0.7647, 0.9984], ["In", 0.8236, 0.519, 0.9941], ["O", 0.7894, 0.3425, 0.6604], ["Y", 0.6803, 0.8496, 0.5337], ["O", 0.0598, 0.4868, 0.6674], ["O", 0.8396, 0.2445, 0.5812], ["Si", 0.9994, 0.1208, 0.7355], ["Si", 0.1493, 0.773, 0.7963], ["Y", 0.9734, 0.023, 0.8164], ["O", 0.4432, 0.7776, 0.7303], ["Si", 0.4486, 0.5069, 0.7904], ["O", 0.344, 0.8256, 0.4915], ["O", 0.5443, 0.4489, 0.5233], ["O", 0.8389, 0.5905, 0.8674], ["O", 0.5607, 0.7153, 0.944], ["O", 0.5408, 0.1361, 0.7939], ["O", 0.4698, 0.561, 0.8361], ["O", 0.1388, 0.5964, 0.4889], ["O", 0.9582, 0.227, 0.7058], ["O", 0.8972, 0.6198, 0.5239], ["O", 0.1692, 0.8929, 0.942], ["Y", 0.382, 0.5608, 0.6163], ["O", 0.9241, 0.111, 0.8743], ["O", 0.3903, 0.8787, 0.5678], ["Y", 0.442, 0.2252, 0.7446], ["Si", 0.8857, 0.7886, 0.9386], ["O", 0.9057, 0.6611, 0.7646], ["O", 0.1207, 0.667, 0.8274], ["Si", 0.9169, 0.558, 0.5676], ["O", 0.2386, 0.0894, 0.5684], ["O", 0.1695, 0.7328, 0.7488], ["Si", 0.6264, 0.8177, 0.9213], ["O", 0.462, 0.211, 0.8697], ["O", 0.0604, 0.023, 0.7055], ["Y", 0.7375, 0.7035, 0.7372], ["O", 0.5158, 0.5759, 0.7538], ["O", 0.2797, 0.7032, 0.9093], ["O", 0.752, 0.8225, 0.9446], ["O", 0.0007, 0.449, 0.5587], ["O", 0.7693, 0.1835, 0.5105], ["O", 0.446, 0.1988, 0.6252], ["Y", 0.1258, 0.9523, 0.5903], ["O", 0.1454, 0.2799, 0.5336], ["Y", 0.023, 0.9998, 0.9221], ["O", 0.2415, 0.1209, 0.4866], ["Y", 0.918, 0.7219, 0.8292], ["O", 0.5715, 0.9398, 0.9219], ["O", 0.3947, 0.763, 0.6357], ["O", 0.8938, 0.3785, 0.4812], ["O", 0.5216, 0.2808, 0.6899], ["O", 0.7922, 0.5339, 0.5915], ["O", 0.6998, 0.7111, 0.8051], ["O", 0.6047, 0.6602, 0.6866], ["Y", 0.7039, 0.3701, 0.6045], ["O", 0.7453, 0.4654, 0.9436], ["O", 0.2061, 0.9437, 0.6521], ["Si", 0.6848, 0.8337, 0.8272], ["O", 0.7976, 0.8206, 0.5893], ["O", 0.0796, 0.5068, 0.9041], ["O", 0.9834, 0.6291, 0.6048], ["Si", 0.4735, 0.8425, 0.6071], ["O", 0.6207, 0.2635, 0.9552], ["O", 0.6884, 0.1181, 0.8723], ["O", 0.9175, 0.6649, 0.9575], ["O", 0.3741, 0.6043, 0.688], ["O", 0.3312, 0.3825, 0.6582], ["O", 0.9368, 0.8778, 0.9751], ["Y", 0.2009, 0.4836, 0.5395], ["Si", 0.4834, 0.6523, 0.712], ["O", 0.8044, 0.2787, 0.9083], ["O", 0.5246, 0.0486, 0.721], ["Si", 0.6877, 0.3499, 0.9262], ["O", 0.479, 0.3721, 0.7888], ["O", 0.3341, 0.9158, 0.8882], ["O", 0.6395, 0.6984, 0.4929], ["Si", 0.1986, 0.0296, 0.6918], ["Si", 0.2867, 0.8299, 0.9262], ["O", 0.8288, 0.067, 0.9404], ["O", 0.1998, 0.3797, 0.8279], ["O", 0.1212, 0.454, 0.7488], ["Y", 0.4327, 0.9384, 0.7632], ["O", 0.6241, 0.3995, 0.8859], ["Y", 0.5949, 0.1021, 0.6601], ["Si", 0.082, 0.4815, 0.9531], ["Y", 0.2752, 0.7828, 0.6889], ["O", 0.1819, 0.8226, 0.5509], ["O", 0.9576, 0.9537, 0.6207], ["O", 0.7365, 0.1715, 0.7081], ["O", 0.3394, 0.6571, 0.5504], ["O", 0.2804, 0.2058, 0.9267], ["O", 0.5318, 0.4208, 0.6262], ["O", 0.1965, 0.5523, 0.6063], ["Si", 0.2208, 0.4125, 0.7797], ["O", 0.3366, 0.4009, 0.4912], ["O", 0.3584, 0.858, 0.9697], ["Y", 0.5166, 0.0388, 0.8671], ["Si", 0.8224, 0.2794, 0.7023], ["O", 0.0675, 0.1447, 0.7772], ["O", 0.341, 0.0478, 0.8257], ["O", 0.0439, 0.0806, 0.5267], ["Y", 0.6968, 0.0625, 0.7629], ["Y", 0.1764, 0.341, 0.691], ["O", 0.3097, 0.5216, 0.786], ["O", 0.7634, 0.2266, 0.7974], ["Si", 0.2952, 0.335, 0.9402], ["O", 0.8428, 0.7358, 0.6808], ["O", 0.8919, 0.0431, 0.7514], ["Y", 0.8774, 0.9159, 0.694], ["O", 0.5795, 0.9142, 0.8135], ["Si", 0.4518, 0.3216, 0.6479], ["O", 0.3585, 0.4228, 0.569], ["Si", 0.2584, 0.9547, 0.847], ["Y", 0.0402, 0.6067, 0.7245], ["Y", 0.6553, 0.5704, 0.8542], ["O", 0.5525, 0.9821, 0.5212], ["O", 0.7352, 0.8858, 0.736], ["O", 0.653, 0.776, 0.8737], ["O", 0.0398, 0.8557, 0.8011], ["O", 0.6381, 0.1784, 0.5863], ["Y", 0.2914, 0.2322, 0.8588], ["O", 0.0943, 0.1037, 0.9745], ["Y", 0.915, 0.4348, 0.8803], ["Si", 0.1736, 0.1444, 0.5284], ["O", 0.8062, 0.8973, 0.8264], ["Si", 0.8116, 0.3564, 0.7906], ["O", 0.5826, 0.7673, 0.592], ["O", 0.7882, 0.0213, 0.5651], ["O", 0.9221, 0.3793, 0.8186], ["O", 0.138, 0.0093, 0.8609], ["Si", 0.7512, 0.1549, 0.5591], ["O", 0.943, 0.828, 0.8959], ["O", 0.825, 0.3733, 0.7402], ["O", 0.7098, 0.4387, 0.8088], ["Si", 0.3117, 0.7887, 0.5405], ["O", 0.3762, 0.3705, 0.9802], ["O", 0.8307, 0.8797, 0.4895], ["O", 0.2763, 0.3108, 0.7523], ["O", 0.119, 0.6931, 0.6663], ["Si", 0.4289, 0.3726, 0.529], ["O", 0.2591, 0.8473, 0.8141], ["O", 0.4508, 0.2395, 0.5304], ["Si", 0.0892, 0.5888, 0.6342], ["Y", 0.6024, 0.2815, 0.8318], ["O", 0.1729, 0.3771, 0.9617], ["O", 0.3147, 0.4095, 0.8991], ["Y", 0.4441, 0.0927, 0.568], ["O", 0.9672, 0.4158, 0.9702], ["O", 0.2775, 0.9622, 0.7259], ["Si", 0.8036, 0.1385, 0.8975], ["Y", 0.2537, 0.5605, 0.8641], ["O", 0.1297, 0.5809, 0.9845], ["O", 0.7559, 0.9834, 0.647], ["Y", 0.7306, 0.6882, 0.6294], ["Si", 0.828, 0.9468, 0.6057], ["O", 0.224, 0.1617, 0.6878], ["Y", 0.9589, 0.2812, 0.5316], ["O", 0.5102, 0.9674, 0.6231]]}, "structure_after_r2scan_melt": {"lattice_angstrom": [[11.81, 0.0, 0.0], [0.0, 11.81, 0.0], [0.0, 0.0, 32.141]], "sites_fractional": [["In", 0.9947, 0.9771, 0.4602], ["In", 0.228, 0.2367, 0.4687], ["In", 0.0137, 0.5317, 0.4643], ["In", 0.2447, 0.742, 0.4478], ["In", 0.4712, 0.9712, 0.4642], ["In", 0.7748, 0.2705, 0.4559], ["In", 0.5654, 0.5586, 0.4658], ["In", 0.7314, 0.7445, 0.4527], ["P", 0.1247, 0.3833, 0.4172], ["P", 0.3647, 0.1245, 0.4179], ["P", 0.1191, 0.8737, 0.4074], ["P", 0.3933, 0.622, 0.4156], ["P", 0.624, 0.38, 0.4192], ["P", 0.8838, 0.1226, 0.4159], ["P", 0.6165, 0.8888, 0.4136], ["P", 0.8759, 0.6273, 0.4137], ["In", 0.0078, 0.2543, 0.3693], ["In", 0.254, 0.0023, 0.3676], ["In", 0.9932, 0.7453, 0.3642], ["In", 0.2528, 0.4987, 0.37], ["In", 0.4917, 0.251, 0.371], ["In", 0.75, 0.0074, 0.368], ["In", 0.5015, 0.7537, 0.3676], ["In", 0.7517, 0.499, 0.3692], ["P", 0.125, 0.125, 0.3215], ["P", 0.375, 0.375, 0.3215], ["P", 0.125, 0.625, 0.3215], ["P", 0.375, 0.875, 0.3215], ["P", 0.625, 0.125, 0.3215], ["P", 0.875, 0.375, 0.3215], ["P", 0.625, 0.625, 0.3215], ["P", 0.875, 0.875, 0.3215], ["In", 0.0, 0.0, 0.2756], ["In", 0.25, 0.25, 0.2756], ["In", 0.0, 0.5, 0.2756], ["In", 0.25, 0.75, 0.2756], ["In", 0.5, 0.0, 0.2756], ["In", 0.75, 0.25, 0.2756], ["In", 0.5, 0.5, 0.2756], ["In", 0.75, 0.75, 0.2756], ["P", 0.125, 0.375, 0.2296], ["P", 0.375, 0.125, 0.2296], ["P", 0.125, 0.875, 0.2296], ["P", 0.375, 0.625, 0.2296], ["P", 0.625, 0.375, 0.2296], ["P", 0.875, 0.125, 0.2296], ["P", 0.625, 0.875, 0.2296], ["P", 0.875, 0.625, 0.2296], ["In", 0.0, 0.25, 0.1837], ["In", 0.25, 0.0, 0.1837], ["In", 0.0, 0.75, 0.1837], ["In", 0.25, 0.5, 0.1837], ["In", 0.5, 0.25, 0.1837], ["In", 0.75, 0.0, 0.1837], ["In", 0.5, 0.75, 0.1837], ["In", 0.75, 0.5, 0.1837], ["P", 0.125, 0.125, 0.1378], ["P", 0.375, 0.375, 0.1378], ["P", 0.125, 0.625, 0.1378], ["P", 0.375, 0.875, 0.1378], ["P", 0.625, 0.125, 0.1378], ["P", 0.875, 0.375, 0.1378], ["P", 0.625, 0.625, 0.1378], ["P", 0.875, 0.875, 0.1378], ["In", 0.0024, 0.9979, 0.0919], ["In", 0.2567, 0.2388, 0.0918], ["In", 0.0062, 0.4923, 0.0936], ["In", 0.2526, 0.7475, 0.0913], ["In", 0.5014, 0.9962, 0.0895], ["In", 0.747, 0.2519, 0.0894], ["In", 0.501, 0.5003, 0.0923], ["In", 0.7492, 0.7488, 0.0903], ["P", 0.1297, 0.3668, 0.0467], ["P", 0.3639, 0.1038, 0.0374], ["P", 0.125, 0.8751, 0.0444], ["P", 0.3878, 0.6247, 0.0478], ["P", 0.6059, 0.3738, 0.0414], ["P", 0.8727, 0.1147, 0.0466], ["P", 0.6264, 0.8799, 0.0429], ["P", 0.8877, 0.6187, 0.0485], ["In", 0.999, 0.2403, 0.0058], ["In", 0.2453, 0.9738, 0.9894], ["In", 0.0247, 0.7268, 0.0023], ["In", 0.2612, 0.4909, 0.0054], ["In", 0.4921, 0.2369, 0.9986], ["In", 0.762, 0.9917, 0.9946], ["In", 0.4974, 0.7611, 0.9941], ["In", 0.794, 0.5332, 0.9865], ["O", 0.2001, 0.8019, 0.6948], ["Y", 0.7526, 0.3076, 0.579], ["O", 0.5782, 0.8374, 0.5915], ["O", 0.5294, 0.1073, 0.5024], ["Si", 0.8908, 0.1931, 0.6649], ["Si", 0.1554, 0.7272, 0.7913], ["Y", 0.2295, 0.8422, 0.8699], ["O", 0.4086, 0.7379, 0.7054], ["Si", 0.4634, 0.6856, 0.8382], ["O", 0.5331, 0.8425, 0.5132], ["O", 0.2684, 0.246, 0.609], ["O", 0.7787, 0.7569, 0.9008], ["O", 0.5834, 0.8256, 0.9357], ["O", 0.5688, 0.9503, 0.6879], ["O", 0.6009, 0.724, 0.8314], ["O", 0.1711, 0.6028, 0.4779], ["O", 0.8405, 0.2861, 0.6951], ["O", 0.2802, 0.0923, 0.5155], ["O", 0.1852, 0.6477, 0.9872], ["Y", 0.0989, 0.3005, 0.5959], ["O", 0.8608, 0.8588, 0.7125], ["O", 0.1074, 0.9351, 0.509], ["Y", 0.1588, 0.4455, 0.7475], ["Si", 0.9043, 0.8056, 0.9207], ["O", 0.6349, 0.4274, 0.8386], ["O", 0.2327, 0.841, 0.7983], ["Si", 0.8791, 0.798, 0.5258], ["O", 0.9042, 0.3763, 0.4821], ["O", 0.1491, 0.6728, 0.8376], ["Si", 0.6724, 0.7234, 0.9339], ["O", 0.4312, 0.2575, 0.7991], ["O", 0.0137, 0.212, 0.644], ["Y", 0.342, 0.4027, 0.6423], ["O", 0.4398, 0.6271, 0.7922], ["O", 0.2093, 0.7046, 0.9117], ["O", 0.7075, 0.6932, 0.9812], ["O", 0.8674, 0.8581, 0.4793], ["O", 0.5566, 0.5657, 0.5981], ["O", 0.2695, 0.905, 0.561], ["Y", 0.1006, 0.7906, 0.5704], ["O", 0.0879, 0.413, 0.5274], ["Y", 0.8962, 0.861, 0.8182], ["O", 0.9362, 0.285, 0.5582], ["Y", 0.7496, 0.5729, 0.8632], ["O", 0.9382, 0.5244, 0.8491], ["O", 0.3412, 0.8153, 0.6312], ["O", 0.0723, 0.6793, 0.6269], ["O", 0.1734, 0.4646, 0.6139], ["O", 0.9232, 0.8811, 0.5618], ["O", 0.9944, 0.5436, 0.7642], ["O", 0.6998, 0.4181, 0.6345], ["Y", 0.6039, 0.0326, 0.62], ["O", 0.8688, 0.3493, 0.9826], ["O", 0.3515, 0.0644, 0.7929], ["Si", 0.9071, 0.5621, 0.8006], ["O", 0.684, 0.9904, 0.5471], ["O", 0.7595, 0.2413, 0.9167], ["O", 0.9057, 0.0125, 0.7726], ["Si", 0.2405, 0.9631, 0.5162], ["O", 0.6264, 0.607, 0.9141], ["O", 0.6499, 0.7281, 0.7444], ["O", 0.8704, 0.8976, 0.9565], ["O", 0.6551, 0.628, 0.6696], ["O", 0.6087, 0.1647, 0.676], ["O", 0.9827, 0.8425, 0.8821], ["Y", 0.2573, 0.506, 0.5267], ["Si", 0.6116, 0.5224, 0.6419], ["O", 0.6566, 0.1305, 0.9797], ["O", 0.5126, 0.4665, 0.6724], ["Si", 0.6403, 0.1837, 0.9322], ["O", 0.4502, 0.5738, 0.8672], ["O", 0.3333, 0.8212, 0.9686], ["O", 0.4612, 0.5458, 0.524], ["Si", 0.4742, 0.1264, 0.795], ["Si", 0.2793, 0.6982, 0.954], ["O", 0.5906, 0.0865, 0.9044], ["O", 0.59, 0.4452, 0.758], ["O", 0.0815, 0.143, 0.879], ["Y", 0.7834, 0.1223, 0.81], ["O", 0.3592, 0.3748, 0.8858], ["Y", 0.304, 0.1921, 0.7306], ["Si", 0.8425, 0.3404, 0.9323], ["Y", 0.698, 0.8099, 0.6795], ["O", 0.2588, 0.6653, 0.5607], ["O", 0.0939, 0.9398, 0.6161], ["O", 0.1037, 0.3521, 0.8556], ["O", 0.6441, 0.4199, 0.5436], ["O", 0.3631, 0.371, 0.9693], ["O", 0.76, 0.9256, 0.6357], ["O", 0.168, 0.2552, 0.7669], ["Si", 0.0052, 0.2615, 0.8675], ["O", 0.3154, 0.3287, 0.5124], ["O", 0.3889, 0.6153, 0.9545], ["Y", 0.6272, 0.9446, 0.8664], ["Si", 0.8565, 0.9914, 0.7268], ["O", 0.553, 0.2915, 0.9392], ["O", 0.2114, 0.9947, 0.9212], ["O", 0.8098, 0.1627, 0.6249], ["Y", 0.043, 0.7038, 0.7137], ["Y", 0.3461, 0.8982, 0.7472], ["O", 0.2681, 0.4338, 0.8041], ["O", 0.7087, 0.2757, 0.7748], ["Si", 0.2837, 0.3486, 0.9262], ["O", 0.7953, 0.4825, 0.7916], ["O", 0.2932, 0.0329, 0.6991], ["Y", 0.6692, 0.3259, 0.7028], ["O", 0.8427, 0.6811, 0.812], ["Si", 0.6012, 0.0657, 0.7121], ["O", 0.4273, 0.0561, 0.6021], ["Si", 0.1496, 0.1174, 0.9223], ["Y", 0.4029, 0.7752, 0.5664], ["Y", 0.5206, 0.6047, 0.7279], ["O", 0.7455, 0.192, 0.5124], ["O", 0.2819, 0.6084, 0.6549], ["O", 0.7959, 0.0005, 0.8591], ["O", 0.5044, 0.869, 0.7786], ["O", 0.6047, 0.1833, 0.5733], ["Y", 0.4948, 0.4767, 0.9256], ["O", 0.2511, 0.2151, 0.9218], ["Y", 0.1034, 0.5378, 0.8804], ["Si", 0.9967, 0.3151, 0.5133], ["O", 0.0339, 0.7792, 0.7761], ["Si", 0.6858, 0.4007, 0.7923], ["O", 0.3159, 0.8859, 0.482], ["O", 0.0613, 0.2069, 0.495], ["O", 0.9097, 0.238, 0.8354], ["O", 0.3994, 0.7925, 0.857], ["Si", 0.6406, 0.1174, 0.5299], ["O", 0.9586, 0.6917, 0.9436], ["O", 0.9112, 0.0667, 0.6888], ["O", 0.725, 0.0463, 0.7335], ["Si", 0.6356, 0.8572, 0.5467], ["O", 0.1839, 0.4397, 0.9343], ["O", 0.9656, 0.6931, 0.5255], ["O", 0.7194, 0.8828, 0.8003], ["O", 0.0936, 0.5337, 0.6873], ["Si", 0.5279, 0.4745, 0.5599], ["O", 0.0857, 0.1263, 0.9665], ["O", 0.7405, 0.7734, 0.5334], ["Si", 0.1461, 0.5748, 0.6427], ["Y", 0.4415, 0.4443, 0.8179], ["O", 0.9621, 0.3134, 0.9112], ["O", 0.5812, 0.0847, 0.8209], ["Y", 0.3973, 0.2038, 0.558], ["O", 0.6421, 0.455, 0.004], ["O", 0.1931, 0.6419, 0.7538], ["Si", 0.6196, 0.8016, 0.7856], ["Y", 0.2415, 0.2623, 0.8268], ["O", 0.8011, 0.4692, 0.9236], ["O", 0.442, 0.3845, 0.5825], ["Y", 0.9204, 0.9923, 0.6147], ["Si", 0.3066, 0.7401, 0.6719], ["O", 0.5099, 0.1202, 0.7441], ["Y", 0.2702, 0.9924, 0.6327], ["O", 0.2936, 0.362, 0.7043]]}, "structure_after_r2scan": {"lattice_angstrom": [[11.81, 0.0, 0.0], [0.0, 11.81, 0.0], [0.0, 0.0, 32.141]], "sites_fractional": [["In", 0.9769, 0.9745, 0.4518], ["In", 0.1997, 0.2601, 0.4776], ["In", 0.9993, 0.58, 0.4734], ["In", 0.2464, 0.7611, 0.4478], ["In", 0.4653, 0.9882, 0.463], ["In", 0.7657, 0.2759, 0.4585], ["In", 0.5499, 0.5606, 0.4654], ["In", 0.7118, 0.7379, 0.4518], ["P", 0.1138, 0.3916, 0.4205], ["P", 0.3549, 0.1359, 0.4197], ["P", 0.1169, 0.8776, 0.4044], ["P", 0.3865, 0.6283, 0.4144], ["P", 0.615, 0.3818, 0.419], ["P", 0.8752, 0.1316, 0.4145], ["P", 0.611, 0.8924, 0.4127], ["P", 0.8697, 0.6302, 0.4137], ["In", 0.0109, 0.2588, 0.3701], ["In", 0.256, 0.0097, 0.3672], ["In", 0.9938, 0.743, 0.3647], ["In", 0.2507, 0.4961, 0.3716], ["In", 0.493, 0.2459, 0.3716], ["In", 0.7502, 0.0043, 0.3677], ["In", 0.5012, 0.7535, 0.3664], ["In", 0.7469, 0.4932, 0.3693], ["P", 0.125, 0.125, 0.3215], ["P", 0.375, 0.375, 0.3215], ["P", 0.125, 0.625, 0.3215], ["P", 0.375, 0.875, 0.3215], ["P", 0.625, 0.125, 0.3215], ["P", 0.875, 0.375, 0.3215], ["P", 0.625, 0.625, 0.3215], ["P", 0.875, 0.875, 0.3215], ["In", 0.0, 0.0, 0.2756], ["In", 0.25, 0.25, 0.2756], ["In", 0.0, 0.5, 0.2756], ["In", 0.25, 0.75, 0.2756], ["In", 0.5, 0.0, 0.2756], ["In", 0.75, 0.25, 0.2756], ["In", 0.5, 0.5, 0.2756], ["In", 0.75, 0.75, 0.2756], ["P", 0.125, 0.375, 0.2296], ["P", 0.375, 0.125, 0.2296], ["P", 0.125, 0.875, 0.2296], ["P", 0.375, 0.625, 0.2296], ["P", 0.625, 0.375, 0.2296], ["P", 0.875, 0.125, 0.2296], ["P", 0.625, 0.875, 0.2296], ["P", 0.875, 0.625, 0.2296], ["In", 0.0, 0.25, 0.1837], ["In", 0.25, 0.0, 0.1837], ["In", 0.0, 0.75, 0.1837], ["In", 0.25, 0.5, 0.1837], ["In", 0.5, 0.25, 0.1837], ["In", 0.75, 0.0, 0.1837], ["In", 0.5, 0.75, 0.1837], ["In", 0.75, 0.5, 0.1837], ["P", 0.125, 0.125, 0.1378], ["P", 0.375, 0.375, 0.1378], ["P", 0.125, 0.625, 0.1378], ["P", 0.375, 0.875, 0.1378], ["P", 0.625, 0.125, 0.1378], ["P", 0.875, 0.375, 0.1378], ["P", 0.625, 0.625, 0.1378], ["P", 0.875, 0.875, 0.1378], ["In", 0.0013, 0.9979, 0.0921], ["In", 0.2554, 0.24, 0.0907], ["In", 0.0071, 0.4916, 0.0936], ["In", 0.2557, 0.7465, 0.0915], ["In", 0.5015, 0.9977, 0.0899], ["In", 0.7506, 0.2508, 0.088], ["In", 0.5053, 0.4963, 0.0946], ["In", 0.7502, 0.749, 0.0899], ["P", 0.1309, 0.3687, 0.046], ["P", 0.3632, 0.1036, 0.0382], ["P", 0.1276, 0.8746, 0.0452], ["P", 0.394, 0.6264, 0.0496], ["P", 0.6086, 0.3743, 0.042], ["P", 0.8749, 0.1139, 0.0451], ["P", 0.6269, 0.8757, 0.0422], ["P", 0.8878, 0.6181, 0.0476], ["In", 0.0037, 0.2405, 0.0043], ["In", 0.246, 0.9687, 0.9892], ["In", 0.0318, 0.7232, 0.0041], ["In", 0.2715, 0.4905, 0.0076], ["In", 0.4872, 0.2404, 0.0003], ["In", 0.7544, 0.9945, 0.9946], ["In", 0.5036, 0.7532, 0.9942], ["In", 0.7905, 0.5324, 0.9864], ["O", 0.1901, 0.8003, 0.6952], ["Y", 0.7464, 0.3152, 0.581], ["O", 0.5616, 0.8421, 0.5888], ["O", 0.52, 0.1189, 0.5053], ["Si", 0.9082, 0.2036, 0.6617], ["Si", 0.1449, 0.7344, 0.7883], ["Y", 0.2081, 0.8367, 0.8689], ["O", 0.4023, 0.7494, 0.7007], ["Si", 0.4519, 0.6933, 0.8363], ["O", 0.5216, 0.8595, 0.5112], ["O", 0.2721, 0.2322, 0.6156], ["O", 0.7843, 0.7483, 0.9], ["O", 0.5821, 0.824, 0.9284], ["O", 0.5555, 0.9603, 0.6867], ["O", 0.5852, 0.7406, 0.8292], ["O", 0.1683, 0.6309, 0.4784], ["O", 0.847, 0.2948, 0.6905], ["O", 0.2608, 0.1154, 0.5148], ["O", 0.188, 0.641, 0.987], ["Y", 0.1116, 0.2973, 0.5869], ["O", 0.8532, 0.8675, 0.7075], ["O", 0.0847, 0.9689, 0.5016], ["Y", 0.157, 0.449, 0.7458], ["Si", 0.9012, 0.8202, 0.9195], ["O", 0.6241, 0.4288, 0.8363], ["O", 0.2197, 0.8494, 0.795], ["Si", 0.8661, 0.8069, 0.5239], ["O", 0.8786, 0.3902, 0.4849], ["O", 0.1394, 0.6828, 0.8347], ["Si", 0.6697, 0.7202, 0.9285], ["O", 0.4249, 0.2661, 0.7985], ["O", 0.0335, 0.2242, 0.6429], ["Y", 0.3408, 0.4079, 0.6414], ["O", 0.4301, 0.6291, 0.7905], ["O", 0.2171, 0.6989, 0.9105], ["O", 0.6897, 0.6835, 0.9767], ["O", 0.8545, 0.8642, 0.4778], ["O", 0.5493, 0.5683, 0.5952], ["O", 0.2219, 0.9363, 0.5614], ["Y", 0.0884, 0.7995, 0.5754], ["O", 0.0589, 0.4705, 0.5213], ["Y", 0.8844, 0.8591, 0.817], ["O", 0.9226, 0.3538, 0.5679], ["Y", 0.7605, 0.5604, 0.8621], ["O", 0.953, 0.5185, 0.8419], ["O", 0.3173, 0.8354, 0.6301], ["O", 0.064, 0.6764, 0.627], ["O", 0.1771, 0.4705, 0.6072], ["O", 0.9135, 0.8838, 0.5613], ["O", 0.9815, 0.5483, 0.7561], ["O", 0.693, 0.4259, 0.636], ["Y", 0.5805, 0.0242, 0.6189], ["O", 0.8701, 0.3489, 0.9833], ["O", 0.3393, 0.0782, 0.7893], ["Si", 0.9048, 0.5599, 0.7965], ["O", 0.6746, 0.9945, 0.5472], ["O", 0.7544, 0.2412, 0.9197], ["O", 0.901, 0.014, 0.7705], ["Si", 0.2139, 0.9866, 0.5142], ["O", 0.6279, 0.6035, 0.9068], ["O", 0.6312, 0.7283, 0.7439], ["O", 0.8507, 0.9203, 0.9487], ["O", 0.6434, 0.6374, 0.6669], ["O", 0.604, 0.1737, 0.674], ["O", 0.9794, 0.8498, 0.8794], ["Y", 0.2438, 0.5338, 0.5298], ["Si", 0.6024, 0.53, 0.6398], ["O", 0.6446, 0.132, 0.9807], ["O", 0.5042, 0.4739, 0.6705], ["Si", 0.6337, 0.1851, 0.9333], ["O", 0.4411, 0.582, 0.8661], ["O", 0.335, 0.8148, 0.9713], ["O", 0.4457, 0.5321, 0.5214], ["Si", 0.4672, 0.1337, 0.7925], ["Si", 0.2817, 0.6933, 0.9537], ["O", 0.5869, 0.0892, 0.9039], ["O", 0.5883, 0.4529, 0.7547], ["O", 0.073, 0.1257, 0.8805], ["Y", 0.7673, 0.1151, 0.8069], ["O", 0.3679, 0.3751, 0.8842], ["Y", 0.3064, 0.1999, 0.7261], ["Si", 0.8442, 0.3365, 0.9337], ["Y", 0.6838, 0.8145, 0.682], ["O", 0.2502, 0.6989, 0.5591], ["O", 0.0711, 0.9385, 0.6221], ["O", 0.0901, 0.3256, 0.8499], ["O", 0.6365, 0.4198, 0.5412], ["O", 0.3534, 0.3673, 0.9674], ["O", 0.7373, 0.9271, 0.634], ["O", 0.1719, 0.2602, 0.7629], ["Si", 0.9948, 0.2405, 0.8679], ["O", 0.2642, 0.3389, 0.5318], ["O", 0.3941, 0.6104, 0.9553], ["Y", 0.6135, 0.9435, 0.8675], ["Si", 0.8543, 0.9983, 0.7238], ["O", 0.5481, 0.2928, 0.9406], ["O", 0.2127, 0.9888, 0.9226], ["O", 0.8286, 0.1705, 0.6207], ["Y", 0.036, 0.7017, 0.7105], ["Y", 0.3311, 0.9043, 0.7444], ["O", 0.245, 0.4414, 0.8105], ["O", 0.7011, 0.278, 0.7721], ["Si", 0.2822, 0.3455, 0.923], ["O", 0.7924, 0.4762, 0.7915], ["O", 0.2881, 0.0394, 0.6969], ["Y", 0.6749, 0.3326, 0.7], ["O", 0.8384, 0.6753, 0.8109], ["Si", 0.5966, 0.075, 0.7094], ["O", 0.4072, 0.0359, 0.5941], ["Si", 0.1532, 0.1142, 0.9219], ["Y", 0.379, 0.8312, 0.5644], ["Y", 0.5038, 0.6078, 0.7255], ["O", 0.7398, 0.1964, 0.5169], ["O", 0.2766, 0.6178, 0.6513], ["O", 0.7819, 0.9887, 0.8558], ["O", 0.4903, 0.8801, 0.7745], ["O", 0.5969, 0.1813, 0.5771], ["Y", 0.4946, 0.4789, 0.9226], ["O", 0.2516, 0.2116, 0.9145], ["Y", 0.1317, 0.5125, 0.8641], ["Si", 0.9704, 0.3631, 0.5203], ["O", 0.022, 0.7817, 0.772], ["Si", 0.6764, 0.4027, 0.7902], ["O", 0.3055, 0.9038, 0.4883], ["O", 0.0486, 0.2488, 0.5174], ["O", 0.8925, 0.2166, 0.838], ["O", 0.384, 0.7993, 0.8545], ["Si", 0.6338, 0.1229, 0.5327], ["O", 0.9588, 0.7208, 0.9474], ["O", 0.9128, 0.0763, 0.6868], ["O", 0.722, 0.0539, 0.7298], ["Si", 0.6238, 0.8627, 0.5447], ["O", 0.1799, 0.4338, 0.9246], ["O", 0.9522, 0.7002, 0.523], ["O", 0.7087, 0.8899, 0.7934], ["O", 0.0962, 0.5281, 0.6839], ["Si", 0.5215, 0.4728, 0.5585], ["O", 0.1006, 0.1289, 0.968], ["O", 0.7291, 0.7779, 0.5327], ["Si", 0.1441, 0.5729, 0.6399], ["Y", 0.4293, 0.4504, 0.8183], ["O", 0.9618, 0.2959, 0.9131], ["O", 0.5693, 0.087, 0.8195], ["Y", 0.3895, 0.2043, 0.5597], ["O", 0.6373, 0.4556, 0.003], ["O", 0.1847, 0.6422, 0.7539], ["Si", 0.6042, 0.8105, 0.7833], ["Y", 0.2367, 0.247, 0.8233], ["O", 0.8047, 0.4659, 0.9223], ["O", 0.4449, 0.3801, 0.584], ["Y", 0.897, 0.9907, 0.6164], ["Si", 0.296, 0.7506, 0.6687], ["O", 0.5047, 0.1294, 0.742], ["Y", 0.2409, 0.0155, 0.6317], ["O", 0.2998, 0.3762, 0.7052]]}, "definitions": "The barrier for holes is the channel's valence edge less the insulator's, and that for electrons is the insulator's conduction edge less the channel's. By our own rule, the glass's valence edge passes over one filled level for every 20 anions, which in oxides usually puts it 0.2 to 0.7 eV under the highest, and with nitrogen can put it further. Its conduction edge passes over up to as many empty levels that are spread over fewer than ten atoms.", "run_times": ["r²SCAN and HSE06 on the channel's crystal in our DFT code (8 atoms): 28 s on 16 vCPUs (AMD EPYC).", "melt, quench and vibrations of the glass with PET-MAD, 6 runs (110 atoms): 1,613 to 2,934 s each on 4 vCPUs (AMD EPYC).", "r²SCAN relaxation of the glass in our DFT code, 6 runs (110 atoms): 93 to 789 s each on 16 vCPUs (AMD EPYC, Intel Xeon).", "levels of the glass in our DFT code, once with HSE06 and twice with dielectric-dependent PBE0, 6 runs (110 atoms): 239 to 396 s each on 16 vCPUs (AMD EPYC, Intel Xeon).", "melt and quench of the insulator on the channel with PET-MAD, 4 runs (243 atoms): 764 to 1,536 s each on 16 vCPUs (AMD EPYC, Intel Xeon).", "r²SCAN dynamics of the stack in our DFT code, 156 runs (243 atoms): 695 to 3,240 s each on 16 vCPUs (AMD EPYC, Intel Xeon).", "r²SCAN relaxation of the stack in our DFT code, 8 runs (243 atoms): 245 to 549 s each on 16 vCPUs (AMD EPYC, Intel Xeon)."]}